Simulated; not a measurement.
{"formula": "Fe3Pd4Pt", "space_group": "Pmma", "property": "electric field gradients and quadrupole couplings", "method": {"name": "r²SCAN", "program": "our DFT code", "known_error": "These runs use our DFT code's usual PAW data, as the ground state did."}, "notes": ["The gradients are for atoms at rest. Vzz is the tensor's principal value of largest size. A coupling is the size of eQVzz/h, for the isotope's tabulated quadrupole moment Q (Stone, IAEA, INDC(NDS)-0833, 2021). A site's number counts its element's sites in the structure's order.", "Spin–orbit coupling is left out, which can move the gradients at and beside Pt. In our tests it moved some heavy elements' by next to nothing, and Bi's in Bi₂Se₃ by over half.", "We haven't compared a gradient at Pt with measurement, so the known error doesn't cover it.", "The gradients are those of the magnetic state, whose order, uneven filling of the orbitals or slight distortion can give a site a gradient or an asymmetry that the structure's symmetry forbids. Where it makes a site's atoms differ, the largest is given. An NQR line leaves out the hyperfine field of that order, which would split it.", "The remaining notes are on the crystal's structure and ground state.", "r²SCAN puts the magnetic metals Cr, Fe and Co too low in energy beside many of their compounds, so one that has been made can seem unstable, most of all where that element is among its competing phases.", "r²SCAN can give a metal moments that are too large, or that the real one lacks, and can choose the wrong order."], "caution": "Some of these results are doubtful; see the notes after them.", "structure": {"cell": {"a": 8.82, "b": 5.447, "c": 4.704}, "sites": [["Fe", "2a", 0, 0, 0], ["Fe", "2e", 0.25, 0, 0.3267], ["Fe", "2f", 0.25, 0.5, 0.3199], ["Pd", "4h", 0, 0.2447, 0.5], ["Pd", "4k", 0.25, 0.2489, 0.8335], ["Pt", "2b", 0, 0.5, 0]], "relaxed_in": "r²SCAN", "starting_structure": "a calculated one from the Alexandria database"}, "values": {"sites": {"Fe1": {"Vzz_1e21_V_per_m2": -3.66, "asymmetry": 0.19}, "Fe2": {"Vzz_1e21_V_per_m2": -2.75, "asymmetry": 0.81}, "Fe3": {"Vzz_1e21_V_per_m2": -3.17, "asymmetry": 0.18}, "Pd1": {"Vzz_1e21_V_per_m2": 4.4, "asymmetry": 0.16, "isotope": "105Pd", "quadrupole_coupling_size_MHz": 70.3, "highest_NQR_line_MHz": 21.0}, "Pd2": {"Vzz_1e21_V_per_m2": 3.3, "asymmetry": 0.53, "isotope": "105Pd", "quadrupole_coupling_size_MHz": 52.6, "highest_NQR_line_MHz": 15.0}, "Pt": {"Vzz_1e21_V_per_m2": -7.76, "asymmetry": 0.12, "Vzz_axis": "at 82° to its shortest bond (to Fe)"}}}, "ground_state": {"method": "r²SCAN", "program": "our DFT code", "energy_above_hull_meV_per_atom": 58, "magnetic_order": "ferromagnetic"}, "notes_on_the_results": {"notes": ["Among the atoms of Pt, Vzz lies along 2 different directions.", "By Löwdin's projections in our DFT code, Pt's d orbitals hold 9.09 electrons, and dxy + dx²−y² − (dxz + dyz)/2 − dz² is −0.04, with z along the axis of Vzz. These counts move charge from anions to cations, so they compare only between sites with like neighbours, and to about 0.03 electron. A positive imbalance makes Vzz more positive, but uneven p orbitals, which aren't counted, often outweigh it.", "The gradient at Pd1, Pd2 and Pt is what is left of large parts that cancel. In our repeats of gradients over 0.3 × 10²¹ V/m² that passed our other checks, our DFT code's and VASP's sizes differed by over a quarter at 3 of 36 sites of Pd.", "At Fe1, Fe2, Fe3, Pd1 and Pd2, a coarser mesh of k-points may change the gradient by up to a quarter, or by 0.04 × 10²¹ V/m² where it is small.", "Where the asymmetry is near 1, Vzz's sign and axis say little."]}, "run_times": {"this_property": ["Our DFT code, r²SCAN single point with electric field gradients (16 atoms, 840 k-points, spin-polarised): 3.3 min on 16 vCPUs (Intel Xeon).", "Our DFT code, r²SCAN single point with electric field gradients on a coarser k-mesh as a check (16 atoms, 392 k-points, spin-polarised): 1.8 min on 16 vCPUs (Intel Xeon).", "Our DFT code, r²SCAN single point (16 atoms, 392 k-points, spin-polarised): 1.7 min on 16 vCPUs (Intel Xeon).", "Together these used 1.8 vCPU-hours."]}}